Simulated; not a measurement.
{"material": "LaSi₂ on InAlAs₂(110)", "family": "semiconductors under one contact", "design": {"semiconductor": "InAlAs2", "face": "(110)", "contact": "LaSi2"}, "name": "LaSi₂ on InAlAs₂(110)", "semiconductor": "InAlAs2", "semiconductor_face": "(110)", "contact": "LaSi2", "contact_structure": "ThSi₂ type", "contact_space_group": "I4_1/amd", "spin": "none, so any magnetic order is left out", "terminating_element": null, "segregated_element": null, "method": "Periodic cells of alternating semiconductor and contact, each with two interfaces and its own orientation of the contact, which takes the strain. The learned potential PET-MAD chose each cell's endings and arrangement. Our DFT code then relaxed all but the semiconductor's middle in r²SCAN (PAW, 480 eV). A barrier joins r²SCAN's Fermi level to the bulk's HSE06 band edges through the electrostatic potential in that middle, with spin–orbit coupling in the valence edge. It and the interface energy are means of the cell's two interfaces. The interface energy is against the bulk semiconductor and the strained contact, whose strain energy is the learned potential's, at the chemical potentials given, which are in the middle of any range that is left free, and against the pure element for any added atoms. That with no reservoir has each cell at the potentials that favour it least, of those that the two crystals allow with the difference between the two mixed elements held as given. A relaxation has settled once its forces are under 0.12 eV/Å and the next step promises under 0.03 eV, or once they are under 0.35 eV/Å and two steps have gained under 0.03 eV.", "check_against_measurements": {"summary": "The calculated electron barriers were compared with 84 published values, for cleanly laid metals and a few silicides on 16 semiconductors, and their difference between two semiconductors under one contact was 0.42 eV off (root mean square), or 0.38 eV without two partly finished cases. Diamond, SiC, GaN and ZnO were then set aside, as their barriers had been 0.6 to 1.2 eV off in separate checks of changing the contact, and on the other eleven it was 0.30 eV off, against 0.58 eV for predicting none, with barriers that were 0.16 eV too low on average, and nearly 0.4 eV on ZnS, ZnTe and CdTe. The difference between two contacts on one III–V crystal was worse than predicting none, and so was that between two nitrides or other such compounds on Si or Ge. On Ge, counting a later comparison, six of the seven contacts that were calculated under 0.35 eV measure 0.49 to 0.60. The ordered alloys, InAs, GaSb, AlSb, AlP, BP, BAs, BeTe, CdSe, the polar faces of CdS, compound contacts on any of these but Si and Ge, hole barriers, interface energies and the effect of changing the face are unchecked.", "properties": {"electron barrier": {"bar": "missed, with an error in a change of 0.42 eV, against a bar of 0.40 and 1.50 for predicting no change, once two partly finished cases are counted", "least_change_taken_as_resolved": "0.45 eV"}}, "failed": {"a barrier's change between two contacts on one III–V crystal": "an error in a change of 0.22 eV, against a bar of 0.40 and 0.17 for predicting no change", "a barrier's change between two nitrides or other such compounds on Si or Ge": "an error in a change of 0.36 eV, against a bar of 0.40 and 0.26 for predicting no change"}}, "notes": ["arsenic's chemical potential is against its layers as r²SCAN relaxed them, which lie much further apart than in grey arsenic", "every interface is clean and at 0 K; the search lets the outer 3 to 4 Å of each crystal mix, which for a reactive metal can take up most or all of the contact, as that may be only 11 Å thick", "the search is short and can miss the lowest arrangement, and the barriers have no image lowering or band bending", "the k-mesh is shifted to leave out the zone's centre, so states at a band's very edge aren't sampled; a negative barrier means that the Fermi level lies in the band, and its size is rough", "VASP supplied the band edges' small steps from the k-mesh to the true extrema, and the spin–orbit shift", "the two mixed elements' chemical potentials differ as the energies of formation of InAs and AlAs do, or as nearly as the contact allows", "InAlAs₂ is an ordered crystal, which stands for the alloy with equal parts"], "caution": "Some of these results are doubtful; see the notes after them.", "electron_barrier_eV": 0.33, "hole_barrier_eV": 1.03, "hse06_band_gap_eV": 1.36, "interface_energy_J_per_m2": -0.15, "interface_energy_with_no_reservoir_J_per_m2": 0.55, "values_are": "means over the cells", "cells_without_a_result": 0, "barrier_standard_error_eV": 0.14, "barrier_standard_error_is": "from the 0.14 eV by which such a contact's cells usually scatter", "chemical_potentials_against_the_elements_eV": {"In": -0.37, "Al": -0.85, "As": -0.37, "La": -1.06, "Si": -0.53}, "cells": [{"contact_face": "(001)", "contact_strains_percent": [0.7, -4.6], "area_angstrom2": 73.6, "formula": "Al18As42In21La21Si32", "electron_barrier_eV": 0.33, "hole_barrier_eV": 1.03, "interface_energy_J_per_m2": -0.15, "rough_electron_barriers_at_the_semiconductors_upper_and_lower_faces_from_the_field_in_its_middle_eV": [0.28, 0.39], "k_mesh": [4, 2, 1], "largest_force_eV_per_angstrom": 0.084, "relaxation_settled": true, "thickest_mixed_layer_angstrom": 1.4, "contact_atoms": 53, "contact_atoms_over_3.6_angstrom_from_the_semiconductors": 41, "structure_from_the_learned_potential": {"lattice_angstrom": [[0.0, 5.901, 0.0], [-12.467, 0.0, 0.0], [-4.358, -0.423, 44.786]], "species": ["Si", "Si", "Si", "Si", "Si", "Si", "Si", "Si", "La", "La", "La", "La", "As", "As", "As", "As", "As", "In", "In", "In", "Al", "Al", "As", "As", "As", "Al", "As", "As", "As", "In", "In", "In", "Al", "Al", "Al", "As", "As", "As", "As", "As", "As", "In", "In", "In", "Al", "As", "Al", "As", "Al", "As", "As", "As", "As", "In", "In", "In", "Al", "As", "Al", "As", "Al", "As", "As", "As", "As", "In", "In", "In", "Al", "As", "Al", "As", "Al", "As", "As", "As", "As", "In", "In", "In", "Al", "Al", "Al", "As", "As", "As", "In", "As", "As", "As", "In", "In", "La", "As", "La", "La", "La", "La", "Si", "Si", "Si", "Si", "Si", "Si", "Si", "Si", "La", "La", "La", "La", "Si", "Si", "Si", "Si", "Si", "Si", "Si", "Si", "La", "La", "La", "La", "Si", "Si", "Si", "Si", "Si", "Si", "Si", "Si", "La", "La", "La", "La"], "cartesian_positions_angstrom": [[-2.363, 3.129, -18.764], [-8.591, 3.163, -18.734], [-5.608, 6.048, -18.739], [-11.852, 6.01, -18.733], [-10.232, 1.668, -17.791], [-3.968, 1.657, -17.767], [-0.897, 4.544, -17.493], [-7.072, 4.567, -17.479], [-7.17, 1.591, -16.414], [-3.993, 4.618, -16.403], [-0.836, 1.592, -16.416], [-10.232, 4.594, -16.379], [-10.243, 1.552, -15.467], [-3.978, 1.633, -15.433], [-0.051, 4.651, -13.758], [-8.244, 4.671, -13.715], [-4.17, 4.746, -13.365], [-2.186, 3.097, -13.328], [-6.138, 3.075, -13.342], [-10.374, 3.185, -13.213], [-0.007, 5.835, -11.535], [-8.292, 5.855, -11.511], [-10.388, 1.288, -11.454], [-2.048, 1.34, -11.42], [-6.248, 1.347, -11.4], [-4.152, 5.958, -11.29], [-12.442, 4.562, -9.398], [-8.334, 4.562, -9.389], [-4.147, 4.543, -9.292], [-10.39, 2.922, -9.346], [-2.046, 2.966, -9.328], [-6.256, 2.976, -9.318], [-12.462, 5.888, -7.282], [-8.315, 5.89, -7.279], [-4.153, 5.911, -7.243], [-10.389, 1.337, -7.273], [-2.065, 1.342, -7.278], [-6.241, 1.341, -7.276], [-8.311, 4.554, -5.194], [-4.156, 4.554, -5.194], [0.0, 4.554, -5.194], [-10.389, 2.951, -5.194], [-6.233, 2.951, -5.194], [-2.078, 2.951, -5.194], [-8.311, 0.0, -3.117], [-10.389, 1.348, -3.117], [-4.156, 0.0, -3.117], [-6.233, 1.348, -3.117], [0.0, 0.0, -3.117], [-2.078, 1.348, -3.117], [-8.311, 4.554, -1.039], [-4.156, 4.554, -1.039], [0.0, 4.554, -1.039], [-10.389, 2.951, -1.039], [-6.233, 2.951, -1.039], [-2.078, 2.951, -1.039], [-8.311, 0.0, 1.039], [-10.389, 1.348, 1.039], [-4.156, 0.0, 1.039], [-6.233, 1.348, 1.039], [0.0, 0.0, 1.039], [-2.078, 1.348, 1.039], [-8.311, 4.554, 3.117], [-4.156, 4.554, 3.117], [0.0, 4.554, 3.117], [-10.389, 2.951, 3.117], [-6.233, 2.951, 3.117], [-2.078, 2.951, 3.117], [-8.311, 0.0, 5.194], [-10.389, 1.348, 5.194], [-4.156, 0.0, 5.194], [-6.233, 1.348, 5.194], [0.0, 0.0, 5.194], [-2.078, 1.348, 5.194], [-8.314, 4.439, 7.153], [-12.455, 4.574, 7.308], [-4.17, 4.573, 7.306], [-2.08, 3.004, 7.217], [-10.426, 2.893, 7.32], [-6.203, 2.894, 7.319], [-8.315, 5.738, 9.157], [-4.175, 5.942, 9.379], [-12.454, 5.94, 9.384], [-2.08, 1.406, 9.307], [-6.281, 1.337, 9.465], [-10.349, 1.339, 9.471], [-2.083, 3.232, 11.144], [-8.308, 4.266, 11.215], [-4.098, 4.906, 11.607], [-0.067, 4.901, 11.616], [-10.746, 3.059, 11.739], [-5.869, 3.053, 11.738], [-8.304, 1.186, 11.981], [-2.103, 1.42, 13.387], [-2.131, 4.345, 14.34], [-8.318, 4.063, 14.386], [-11.607, 1.118, 14.394], [-5.058, 1.153, 14.419], [-8.324, 1.112, 15.227], [-5.236, 4.15, 15.46], [-11.452, 4.088, 15.468], [-2.11, 1.324, 15.732], [-9.901, 2.61, 16.61], [-6.784, 5.623, 16.622], [-0.505, 5.586, 16.704], [-3.715, 2.789, 16.727], [-0.511, 2.7, 17.906], [-9.892, 5.596, 17.812], [-6.809, 2.666, 17.82], [-3.684, 5.663, 17.892], [-0.551, 5.654, 19.065], [-9.885, 2.652, 19.0], [-6.809, 5.624, 19.008], [-3.676, 2.695, 19.073], [-2.111, 4.175, 20.194], [-11.422, 1.188, 20.18], [-8.349, 4.141, 20.156], [-5.268, 1.219, 20.166], [-2.115, 1.221, 21.372], [-11.448, 4.148, 21.358], [-8.347, 1.2, 21.343], [-5.246, 4.172, 21.356], [-2.107, 4.17, 22.55], [-11.459, 1.201, 22.538], [-8.347, 4.156, 22.522], [-5.228, 1.214, 22.524], [-3.671, 5.647, 23.68], [-0.559, 2.67, 23.683], [-9.893, 5.644, 23.672], [-6.807, 2.661, 23.662], [-3.694, 2.694, 24.832], [-0.538, 5.631, 24.855], [-9.918, 2.7, 24.835], [-6.775, 5.619, 24.83]]}, "structure_relaxed_in_r2scan": {"lattice_angstrom": [[0.0, 5.901, 0.0], [-12.467, 0.0, 0.0], [-4.36, -0.417, 44.716]], "species": ["Si", "Si", "Si", "Si", "Si", "Si", "Si", "Si", "La", "La", "La", "La", "As", "As", "As", "As", "As", "In", "In", "In", "Al", "Al", "As", "As", "As", "Al", "As", "As", "As", "In", "In", "In", "Al", "Al", "Al", "As", "As", "As", "As", "As", "As", "In", "In", "In", "Al", "As", "Al", "As", "Al", "As", "As", "As", "As", "In", "In", "In", "Al", "As", "Al", "As", "Al", "As", "As", "As", "As", "In", "In", "In", "Al", "As", "Al", "As", "Al", "As", "As", "As", "As", "In", "In", "In", "Al", "Al", "Al", "As", "As", "As", "In", "As", "As", "As", "In", "In", "La", "As", "La", "La", "La", "La", "Si", "Si", "Si", "Si", "Si", "Si", "Si", "Si", "La", "La", "La", "La", "Si", "Si", "Si", "Si", "Si", "Si", "Si", "Si", "La", "La", "La", "La", "Si", "Si", "Si", "Si", "Si", "Si", "Si", "Si", "La", "La", "La", "La"], "cartesian_positions_angstrom": [[-2.371, 3.123, -18.735], [-8.598, 3.153, -18.728], [-5.583, 6.027, -18.722], [-11.831, 5.994, -18.708], [-10.234, 1.657, -17.78], [-3.963, 1.634, -17.724], [-0.875, 4.55, -17.508], [-7.061, 4.532, -17.513], [-7.139, 1.556, -16.378], [-3.994, 4.583, -16.417], [-0.824, 1.559, -16.347], [-10.218, 4.58, -16.389], [-10.193, 1.547, -15.462], [-3.953, 1.568, -15.41], [-0.061, 4.69, -13.757], [-8.258, 4.706, -13.702], [-4.2, 4.745, -13.368], [-2.202, 3.119, -13.346], [-6.151, 3.036, -13.464], [-10.382, 3.214, -13.229], [-0.023, 5.847, -11.537], [-8.285, 5.867, -11.521], [-10.399, 1.311, -11.46], [-2.063, 1.348, -11.419], [-6.25, 1.364, -11.416], [-4.169, 5.948, -11.302], [-12.45, 4.57, -9.387], [-8.338, 4.571, -9.382], [-4.155, 4.542, -9.283], [-10.394, 2.928, -9.363], [-2.053, 2.968, -9.347], [-6.263, 2.974, -9.353], [-12.465, 5.897, -7.287], [-8.314, 5.897, -7.286], [-4.158, 5.915, -7.251], [-10.39, 1.347, -7.271], [-2.071, 1.351, -7.273], [-6.242, 1.354, -7.274], [-8.311, 4.554, -5.194], [-4.156, 4.554, -5.194], [0.0, 4.554, -5.194], [-10.389, 2.951, -5.194], [-6.233, 2.951, -5.194], [-2.078, 2.951, -5.194], [-8.311, 0.0, -3.117], [-10.389, 1.348, -3.117], [-4.156, 0.0, -3.117], [-6.233, 1.348, -3.117], [0.0, 0.0, -3.117], [-2.078, 1.348, -3.117], [-8.311, 4.554, -1.039], [-4.156, 4.554, -1.039], [0.0, 4.554, -1.039], [-10.389, 2.951, -1.039], [-6.233, 2.951, -1.039], [-2.078, 2.951, -1.039], [-8.311, 0.0, 1.039], [-10.389, 1.348, 1.039], [-4.156, 0.0, 1.039], [-6.233, 1.348, 1.039], [0.0, 0.0, 1.039], [-2.078, 1.348, 1.039], [-8.311, 4.554, 3.117], [-4.156, 4.554, 3.117], [0.0, 4.554, 3.117], [-10.389, 2.951, 3.117], [-6.233, 2.951, 3.117], [-2.078, 2.951, 3.117], [-8.311, 0.0, 5.194], [-10.389, 1.348, 5.194], [-4.156, 0.0, 5.194], [-6.233, 1.348, 5.194], [0.0, 0.0, 5.194], [-2.078, 1.348, 5.194], [-8.308, 4.439, 7.148], [-12.452, 4.577, 7.302], [-4.174, 4.581, 7.306], [-2.08, 3.006, 7.24], [-10.418, 2.89, 7.331], [-6.202, 2.888, 7.337], [-8.322, 5.727, 9.173], [-4.184, 5.948, 9.402], [-12.44, 5.946, 9.395], [-2.078, 1.414, 9.317], [-6.299, 1.35, 9.478], [-10.33, 1.346, 9.458], [-2.068, 3.23, 11.186], [-8.336, 4.304, 11.263], [-4.088, 4.925, 11.628], [-0.074, 4.945, 11.63], [-10.78, 3.075, 11.75], [-5.884, 3.096, 11.748], [-8.323, 1.198, 12.035], [-2.083, 1.402, 13.397], [-2.129, 4.329, 14.37], [-8.3, 4.055, 14.423], [-11.574, 1.096, 14.372], [-5.055, 1.16, 14.396], [-8.311, 1.11, 15.242], [-5.236, 4.168, 15.498], [-11.464, 4.074, 15.525], [-2.115, 1.302, 15.739], [-9.87, 2.58, 16.61], [-6.805, 5.645, 16.623], [-0.52, 5.59, 16.68], [-3.721, 2.787, 16.725], [-0.524, 2.698, 17.924], [-9.902, 5.587, 17.818], [-6.814, 2.669, 17.816], [-3.693, 5.661, 17.893], [-0.554, 5.666, 19.014], [-9.9, 2.654, 18.982], [-6.81, 5.622, 18.993], [-3.667, 2.701, 19.045], [-2.102, 4.183, 20.185], [-11.416, 1.182, 20.185], [-8.352, 4.132, 20.154], [-5.268, 1.217, 20.169], [-2.116, 1.216, 21.339], [-11.458, 4.143, 21.336], [-8.345, 1.193, 21.333], [-5.239, 4.164, 21.342], [-2.132, 4.163, 22.498], [-11.457, 1.194, 22.495], [-8.339, 4.154, 22.469], [-5.234, 1.202, 22.478], [-3.65, 5.665, 23.667], [-0.564, 2.673, 23.657], [-9.89, 5.628, 23.652], [-6.803, 2.663, 23.642], [-3.694, 2.694, 24.783], [-0.536, 5.627, 24.799], [-9.905, 2.682, 24.789], [-6.764, 5.616, 24.788]]}}], "notes_on_the_results": {"notes": ["in cell 1 the two interfaces together are rich in the semiconductor's anions, as the search could choose among a face's endings and add atoms; a real contact with fewer to draw on could have another barrier", "a negative interface energy may mean that the two crystals gain by reacting, or may come from where a free chemical potential was put in its range. The barrier is that of the arrangements found, and another search could give a different one", "the search could add or remove atoms at the chemical potentials given, as if from a reservoir, and the interface energy includes what that gained; had the two crystals been their only source, with pure elements left over or the alloy's proportions shifted, the same cells would give 0.55 J/m², or less if those elements reacted in turn"]}, "run_times": ["structure search with the learned potential PET-MAD (134 atoms): 721 s on 16 vCPUs (AMD EPYC).", "r²SCAN relaxation in our DFT code (134 atoms): 154 s on 16 vCPUs (Intel Xeon).", "r²SCAN single point in our DFT code (134 atoms): 688 s on 16 vCPUs (AMD EPYC)."]}